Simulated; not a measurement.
{"formula": "Rb2PbSeS", "space_group": "P2_1/m", "property": "effective masses", "method": {"name": "r²SCAN+rVV10 without spin–orbit coupling or phonons, as the bare bands' conductivity masses, averaged over each edge's carriers at 300 K", "program": "The DFT code and BoltzTraP2 26.3.1", "known_error": "Without spin–orbit coupling, masses in compounds of Tl, Pb, Bi, Po or At can be far off, and in our tests on two lead chalcogenides were about four times the measured ones or more."}, "notes": ["A carrier's mass is the harmonic mean over directions.", "The distance to the next band is the least at one k-point, among the states within 0.1 eV of the edge.", "Spin–orbit coupling on its heavy atoms can change the masses markedly.", "Coordinates of k are in the reciprocal axes of the conventional cell.", "The remaining notes are on the crystal's structure and ground state.", "With spin–orbit coupling a gap in r²SCAN+rVV10 is usually too narrow, so it needn't be nearer the real one than the gap without."], "caution": "The crystal's structure or ground state is in some doubt; see the notes after the results.", "structure": {"cell": {"a": 9.246, "b": 4.392, "c": 9.69, "beta": 101.82}, "sites": [["Rb", "2e", 0.1392, 0.25, 0.3888], ["Rb", "2e", 0.293, 0.25, 0.9107], ["Pb", "2e", 0.5155, 0.25, 0.3651], ["Se", "2e", 0.6287, 0.25, 0.8063], ["S", "2e", 0.7857, 0.25, 0.343]], "relaxed_in": "r²SCAN+rVV10", "starting_structure": "a calculated one from the Alexandria database"}, "values": {"electron_mass_mₑ": 0.53, "electron_masses_by_direction_mₑ": {"along b": 0.2, "at 17° from [101]": 2.1, "at 15° from [10−1]": 5.4}, "electron_density_of_states_mass_mₑ": 1.8, "effective_density_of_conduction_states_at_300_K_per_cm3": 5.9e+19, "conduction_bottom_at": "near k = (0.16, 0, −0.32)", "distance_to_the_next_conduction_band_eV": 0.91, "hole_mass_mₑ": 1.1, "hole_masses_by_direction_mₑ": {"along b": 0.46, "at 18° from a": 2.8, "at 18° from the normal to the ab plane": 4.2}, "hole_density_of_states_mass_mₑ": 2.4, "effective_density_of_valence_states_at_300_K_per_cm3": 9.1e+19, "valence_top_at": "near k = (0.48, 0.13, 0.04)", "distance_to_the_next_valence_band_eV": 0.4}, "ground_state": {"method": "r²SCAN+rVV10", "program": "dft", "energy_above_hull_meV_per_atom": 16, "magnetic_order": "none"}, "notes_on_the_results": {"notes": ["The remaining notes are on the crystal's structure and ground state.", "Spin–orbit coupling narrows the gap in r²SCAN+rVV10 little, if at all. In our tests on such compounds of Pb, Bi or Po, that gap was typically 20 to 30% narrower than HSE06's, which may itself be too wide."]}, "run_times": {"this_property": ["r²SCAN+rVV10 single point with band energies, 6 runs (10 atoms, 24 k-points): from 8 s (bands at 48 k-points) to 19 s (bands at 320 k-points) on 16 vCPUs (AMD EPYC), summing to 79 s.", "r²SCAN+rVV10 single point with band energies (10 atoms, 24 k-points, bands at 2 k-points): 12 s on 4 vCPUs (AMD EPYC).", "BoltzTraP2, band interpolation and Boltzmann transport (10 atoms, 3 bands, 718 irreducible k-points): 22 s on 4 vCPUs (AMD EPYC).", "Together these used 23 vCPU-minutes."]}}